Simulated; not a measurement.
{"formula": "AlN", "space_group": "P6_3mc", "property": "relaxed structure and ground state", "method": {"name": "r²SCAN", "program": "VASP 6.6.1", "in_general": "The crystal is relaxed with density functional theory in VASP, a plane-wave PAW code, using r²SCAN, a meta-GGA functional, with spin. DFT starts from a learned potential's guess (PET-MAD or PET-OMat) where that lies near the starting structure, and from the starting structure too where the guess goes far. A few collinear magnetic orders are tried wherever a moment survives, and the relaxation keeps the starting symmetry unless such an order lowers it. All this is at 0 K, for perfectly ordered crystals, without zero-point energy, spin–orbit coupling, a Hubbard U or long-range dispersion forces. VASP gives the energies, forces and stresses, and our own optimiser moves the atoms and the cell, with the stress corrected for the finite cutoff."}, "structure": {"cell": {"a": 3.105, "c": 4.975}, "sites": [["Al", "2b", "1/3", "2/3", 0], ["N", "2b", "1/3", "2/3", 0.3816]], "relaxed_in": "r²SCAN", "starting_structure": "a measured one from the Crystallography Open Database", "before_relaxation": {"space_group": "P6_3mc", "cell": {"a": 3.111, "c": 4.978}, "sites": [["Al", "2b", "1/3", "2/3", 0], ["N", "2b", "1/3", "2/3", 0.385]]}}, "values": {"volume_Å3_per_atom": 10.38, "density_g_per_cm3": 3.28, "formation_energy_eV_per_atom": -1.641, "cohesive_energy_eV_per_atom": 5.83, "band_gap_eV": 4.93, "least_direct_gap_eV": 4.93, "magnetic_order": "none"}, "measured": ["Measured at an unlisted temperature: a = 3.111 Å and c = 4.978 Å (Wyckoff, Crystal Structures, volume 1, 1963; COD 9008860). The relaxed volume is 0.5% smaller. In the measured cell, the relaxed fractional coordinates put every atom within 0.01 Å of its measured place."], "notes_on_the_results": {"notes": ["Relaxed AlN: space group P6_3mc, 4 atoms in the primitive cell, 10.38 Å³ per atom, 3.28 g/cm³", "Neighbours: Al has 4 N (3 at 1.89 and 1 at 1.90 Å) [AlN₄ tetrahedron]. N has 4 Al (3 at 1.89 and 1 at 1.90 Å). The shortest Al–Al distance is 3.07 Å.", "Formation energy: −1.641 eV per atom, from fcc Al (space group Fm-3m) and N₂ molecules.", "Magnetism: no moments survive from a start with parallel spins.", "Band gap (r²SCAN): 4.93 eV, direct, at Γ."]}, "run_times": {"this_calculation": ["VASP, r²SCAN single point, 2 runs (4 atoms): 33 s (600 k-points) and 35 s (144 k-points, spin-polarised, light settings) on 4 vCPUs (AMD EPYC).", "The learned potential PET-OMat, finite-difference Hessian to precondition DFT's relaxation (4 atoms): 14 s on 4 vCPUs (AMD EPYC).", "VASP, r²SCAN relaxation (4 atoms, 144 k-points, 2 steps): 40 s on 4 vCPUs (Intel Xeon).", "VASP, r²SCAN single point with band energies (4 atoms, 320 k-points, bands at 132 k-points): 43 s on 4 vCPUs (AMD EPYC).", "Together these used 11 vCPU-minutes."]}}